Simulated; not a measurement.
{"formula": "C6H8AgIN2", "space_group": "P-1", "property": "Seebeck coefficient against doping and temperature", "of": {"carriers": "electrons"}, "method": {"name": "Boltzmann equation at a constant relaxation time, on HSE06's bands with spin–orbit coupling, as our own script fitted them to its levels and r²SCAN's", "program": "The DFT code and BoltzTraP2 26.3.1", "known_error": "In our only tests with gaps over 1 eV in r²SCAN, on three oxides and TiCoSb, whose gaps reach 2.2 eV, it fell short of all 14 measured coefficients, typically by a third. Our checks add no k-points between the lines that a note describes, so a value can occasionally be off by several times what they show, above all where many bands cross near an edge, as in a supercell."}, "notes": ["Each mass is that of one parabolic band with as many electrons and the same conductivity or Seebeck coefficient.", "The values without an axis are for grains of all orientations side by side. In so low a symmetry the axes are the conductivity's principal ones, which are found anew at each doping and temperature.", "While one sign of carrier conducts, the coefficient depends on how the relaxation time changes with energy, and not on its length. The second set of values has scattering in proportion to the density of states, which in doped crystals missed measurements by more, nearly always falling short, and sometimes had the wrong sign.", "The highest power factor is sought among the dopings of 10¹⁷ to 10²¹ per cm³ that give the coefficient the carriers' own sign, and leave the Fermi level within 0.5 eV of the gap.", "Doping only moves the Fermi level in the static crystal's bands, which is crude at 10²¹ per cm³. Phonon drag and polarons are left out, and whether the crystal can be so doped or so heated isn't calculated.", "The remaining notes are on the crystal's structure and ground state.", "r²SCAN+rVV10 puts Cu's and Ag's filled d levels too high, so such a compound's gap is typically 0.6 to 1.1 eV too narrow, and can close."], "caution": "The crystal's structure or ground state is in some doubt; see the notes after the results.", "structure": {"cell": {"a": 4.496, "b": 9.459, "c": 10.604, "alpha": 111.92, "beta": 94.2, "gamma": 96.03}, "sites": [["Ag", "2i", 0.2349, 0.028, 0.4236], ["C", "2i", 0.1583, 0.2194, 0.1358], ["C", "2i", 0.3073, 0.3448, 0.2474], ["C", "2i", 0.3807, 0.6007, 0.9064], ["C", "2i", 0.4596, 0.7807, 0.1565], ["C", "2i", 0.4576, 0.563, 0.7745], ["C", "2i", 0.4592, 0.2709, -0.0126], ["N", "2i", 0.2308, 0.1821, 0.0085], ["N", "2i", 0.3325, 0.9263, 0.197], ["H", "2i", -0.0299, 0.1456, 0.1483], ["H", "2i", 0.1427, 0.9114, 0.1309], ["H", "2i", 0.1961, 0.5323, 0.9272], ["H", "2i", 0.238, 0.3694, 0.3482], ["H", "2i", 0.2956, 0.6935, 0.1671], ["H", "2i", 0.335, 0.4639, 0.6901], ["H", "2i", 0.3401, 0.2026, 0.7712], ["H", "2i", 0.4835, 1.0082, 0.187], ["I", "2i", 0.1854, 0.7631, 0.496]], "relaxed_in": "r²SCAN+rVV10", "starting_structure": "a measured one from the Crystallography Open Database"}, "values": {"net_doping_per_cm3": [1e+18, 1e+19, 1e+20, 1e+21], "seebeck_coefficient_microvolt_per_K": {"300 K": [-612, -414, -217, -51], "600 K": [-677, -479, -281, -95], "900 K": [-715, -516, -318, -126]}, "seebeck_coefficient_with_scattering_by_density_of_states_microvolt_per_K": {"300 K": [-590, -392, -196, -32], "600 K": [-652, -453, -256, -67], "900 K": [-690, -492, -294, -103]}, "seebeck_coefficient_by_axis_microvolt_per_K": {"best conducting": {"300 K": [-618, -419, -223, -54], "600 K": [-682, -484, -286, -98], "900 K": [-718, -519, -321, -126]}, "second": {"300 K": [-591, -393, -193, -18], "600 K": [-643, -445, -246, -60], "900 K": [-683, -484, -286, -99]}, "third": {"300 K": [-613, -415, -223, -74], "600 K": [-696, -498, -301, -111], "900 K": [-743, -545, -347, -160]}}, "conductivity_over_relaxation_time_1e18_per_ohm_m_s": {"300 K": [0.015, 0.15, 1.4, 10], "600 K": [0.012, 0.12, 1.1, 8.9], "900 K": [0.0093, 0.093, 0.91, 7.4]}, "conductivity_over_relaxation_time_by_axis_1e18_per_ohm_m_s": {"best conducting": {"300 K": [0.033, 0.33, 3.2, 25], "600 K": [0.027, 0.27, 2.7, 22], "900 K": [0.022, 0.22, 2.2, 18]}, "second": {"300 K": [0.0086, 0.086, 0.8, 3.4], "600 K": [0.0054, 0.054, 0.51, 2.9], "900 K": [0.0037, 0.037, 0.35, 2.4]}, "third": {"300 K": [0.0025, 0.025, 0.24, 2.3], "600 K": [0.0022, 0.022, 0.22, 2.0], "900 K": [0.002, 0.02, 0.19, 1.8]}}, "fermi_level_above_the_conduction_band_bottom_eV": {"300 K": [-0.13, -0.07, 0.0, 0.12], "600 K": [-0.31, -0.19, -0.06, 0.1], "900 K": [-0.5, -0.32, -0.14, 0.08]}, "conductivity_mass_in_electron_masses": {"300 K": [1.9, 1.9, 2.0, 2.8], "600 K": [2.4, 2.4, 2.5, 3.2], "900 K": [3.0, 3.0, 3.1, 3.8]}, "seebeck_mass_in_electron_masses": {"300 K": [2.5, 2.5, 2.4, 1.7], "600 K": [2.1, 2.1, 2.0, 1.7], "900 K": [1.9, 1.8, 1.8, 1.6]}, "highest_power_factor_over_relaxation_time_1e10_W_per_m_K2_s": {"300 K": 7.1, "600 K": 12, "900 K": 14}, "doping_at_that_power_factor_per_cm3": {"300 K": 2e+20, "600 K": 3e+20, "900 K": 5e+20}, "seebeck_coefficient_at_that_power_factor_microvolt_per_K": {"300 K": -173, "600 K": -181, "900 K": -185}, "gap_of_these_bands_eV": 3.3}, "ground_state": {"method": "r²SCAN+rVV10", "program": "dft", "energy_above_hull_meV_per_atom": 175, "magnetic_order": "none"}, "notes_on_the_results": {"notes": ["The bands are r²SCAN's, corrected by a fit to HSE06's own levels at 38 k-points. Near the edges the fit misses a point that is left out of it by about 3 meV, on average.", "The bands have a gap of 3.30 eV, against a gap of 2.53 eV in r²SCAN with spin–orbit coupling.", "Within 0.3 eV of their bottom, the conduction bands have minima at the zone-boundary point k = (0, 0.5, 0) (one valley). Here k is in the reciprocal axes of the conventional cell. Valleys with a barrier of under 15 meV between them count as one. Where two bands cross, the interpolation can make the crossing look like a valley.", "The sums count the calculated bands' states within 1.2 eV of the band edges, with BoltzTraP2's limit on the Fermi function's argument (fd._FD_XMAX) set to 60. For the second set, our script finds the mean squared velocity at each energy in bins of 0.005 meV, on up to eight randomly shifted k-meshes.", "BoltzTraP2 interpolated the bands from 1,444 k-points that symmetry leaves distinct, and misses further points near the edges by about 1 meV. The crystal's lattice planes lie up to 9.8 Å apart, so each k-point near a band edge was put on a line of 16 across the zone, at right angles to those planes. As a check, the sums were repeated with lines of half as many, and with a Fourier series that is smoother from one line to the next, each time with other random shifts. That changes the given tables of Seebeck coefficients and conductivities by 2% or less, with a coefficient's size taken as at least 86 μV/K and at most 500.", "The remaining notes are on the crystal's structure and ground state.", "The crystal's relaxation moved far from the starting structure.", "Its volume ends 7% smaller and its cell's b ends 8% shorter than in the measured structure from which it began. The calculation leaves out thermal and zero-point expansion."]}, "run_times": {"this_property": ["r²SCAN single point, 2 runs (36 atoms): 10 s (24 k-points) and 22 s (112 k-points) on 16 vCPUs (AMD EPYC).", "r²SCAN single point with band energies, 3 runs (36 atoms, 24 k-points): from 10 s (bands at 15 k-points) to 18 s (bands at 68 k-points) on 16 vCPUs (AMD EPYC), summing to 40 s.", "r²SCAN+SOC single point with band energies, 9 runs (36 atoms, 24 k-points): from 22 s (bands at 4 k-points) to 3.0 min (bands at 59 k-points) on 16 vCPUs (Intel Xeon), summing to 14 min.", "Gaussian-process model of a hybrid's correction to the bands, 3 runs: 2 to 3 s each on 4 vCPUs (AMD EPYC), summing to 7 s.", "HSE06+SOC single point with band energies, 3 runs (36 atoms, 12 k-points, light settings): from 1.9 min (bands at 9 k-points) to 3.3 min (bands at 12 k-points) on 32 vCPUs (Intel Xeon), summing to 8.2 min.", "r²SCAN+SOC single point with band energies, 11 runs (36 atoms, 24 k-points): from 60 s to 7.4 min (both of those: bands at 92 k-points) on 16 vCPUs (Intel Xeon), summing to 35 min.", "BoltzTraP2, band interpolation and Boltzmann transport, 3 runs (36 atoms, 10 bands): from 17 s (724 irreducible k-points) to 24 s (1,444 irreducible k-points) on 4 vCPUs (AMD EPYC), summing to 61 s.", "BoltzTraP2, band interpolation and search for valleys (36 atoms, 10 bands, 436 irreducible k-points): 5 s on 4 vCPUs (AMD EPYC).", "Together these used 18 vCPU-hours."]}}